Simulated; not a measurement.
{"formula": "U2Rh2Sn", "space_group": "P4/mbm", "property": "orbital make-up of the electronic states", "method": {"name": "r²SCAN, with Löwdin's projections of the states", "program": "our DFT code", "known_error": "In our tests on 61 crystals, our DFT code and VASP agreed within 0.05 eV on a centre and 1 point on a share nine times in ten, but another choice of orbitals often changes a share by 10 to 60% of itself, and typically moves a centre by 0.1 eV, or by 0.3 for an early metal's d and 0.7 for a metal's p."}, "notes": ["Our DFT code projects the states on free atoms' orbitals, made orthogonal by Löwdin's method, and our own script averages over energy, so counts and shares are approximate.", "A shell's centre is the mean energy of the middle 80% of its filled states, over all its element's atoms, and its marks are the means around their 10% and 90% points. Its count includes its share of the bonds, so a formally empty shell has one too.", "Energies are from the Fermi level, and states are counted down to −12 eV, or −17 for U 6d, Sn 5s and Sn 5p. A shell may have gaps between its marks, so its centre is a mean and needn't be a level. Weight in a distant band can pull a mark far out, and the centre too.", "In reality the 5f states of U are much changed by spin–orbit coupling and by correlation, which are left out, so their figures are only a rough guide.", "Densities of states are of both spins, and are converged to about 5%, except beside narrow peaks and in dips. Those at the Fermi level are averaged over about 0.1 eV, so beside a steep edge they take in its tail.", "The rest of the states lies in shells that aren't named, such as most elements' outer s, or in no orbital, as between the atoms. Most metals' empty p shells aren't projected on, so their neighbours' counts and shares take in part of that weight.", "The d shell of U is wide enough to take in part of the neighbours' states, so its weight in the filled states and at the Fermi level can be too high.", "These states are calculated without spin–orbit coupling, which would split Sn 5p.", "The remaining notes are on the crystal's structure and ground state.", "A partly filled 5f shell has several states in r²SCAN, and a calculation can end in one that is up to 0.1 eV per atom above the lowest, with another gap and another ranking of the magnetic orders. In our tests, r²SCAN's volumes for metals with moments on uranium ran from 4% too small to 7% too large.", "DFT can miss strong correlation in the 5f bands of uranium, so the real states at the Fermi level may be quite different.", "r²SCAN can give a metal moments that are too large, or that the real one lacks, and can choose the wrong order."], "caution": "The crystal's structure or ground state is in some doubt; see the notes after the results.", "structure": {"cell": {"a": 7.573, "c": 3.675}, "sites": [["U", "4g", 0.1728, 0.6728, 0], ["Rh", "4h", 0.3647, 0.8647, 0.5], ["Sn", "2b", 0, 0, 0.5]], "relaxed_in": "r²SCAN", "starting_structure": "a calculated one from the Materials Project"}, "values": {"filled_shells": {"U 6d": {"electrons_per_atom": 2.7, "centre_eV": -2.93, "lower_mark_eV": -5.6, "upper_mark_eV": -0.6}, "U 5f": {"electrons_per_atom": 2.9, "centre_eV": -0.89, "lower_mark_eV": -2.9, "upper_mark_eV": -0.2}, "Rh 4d": {"electrons_per_atom": 8.2, "centre_eV": -3.05, "lower_mark_eV": -4.2, "upper_mark_eV": -1.6}, "Sn 5s": {"electrons_per_atom": 1.3, "centre_eV": -7.71, "lower_mark_eV": -8.7, "upper_mark_eV": -3.0}, "Sn 5p": {"electrons_per_atom": 2.4, "centre_eV": -2.92, "lower_mark_eV": -4.7, "upper_mark_eV": -0.7}}, "states_at_the_fermi_level_per_eV_per_atom": 1.03, "mean_states_per_eV_per_atom_in_ranges_from_the_fermi_level": {"−1.5 to 0 eV": 1.08, "−0.3 to 0 eV": 1.14, "0 to 0.3 eV": 1.06, "0 to 1.5 eV": 1.71}, "shares_at_the_fermi_level_percent": {"U 5f": 57, "U 6d": 20, "Rh 4d": 11, "Sn 5p": 5, "Sn 5s": 1, "the rest": 6}, "states_at_the_fermi_level_per_eV_per_atom_of_its_element": {"U 6d": 0.53, "U 5f": 1.47, "Rh 4d": 0.28, "Sn 5s": 0.032, "Sn 5p": 0.27}}, "ground_state": {"method": "r²SCAN", "program": "our DFT code", "energy_above_hull_meV_per_atom": 32, "magnetic_order": "antiferromagnetic", "kind_of_order_is_decided_in_this_method": false}, "notes_on_the_results": {"notes": ["Within 1.5 eV of the Fermi level the density of states, per eV and atom and averaged over about 0.1 eV, is highest (3.07) at +1.45 eV. Within 1.5 eV of the Fermi level it is lowest (0.65) at −1.20 eV.", "The remaining notes are on the crystal's structure and ground state.", "The ground state's moments on uranium are the spins alone, without the orbital moments that spin–orbit coupling brings. The real moments on uranium, and their order, may be quite different, and in many such metals they vanish.", "The magnetic order is undecided, since the lowest states are too close to rank with confidence."]}, "run_times": {"this_property": ["Our DFT code, r²SCAN single point with density of states (20 atoms, 6×6×6 k-mesh, 11×11×11 k-mesh for the density of states, spin-polarised): 4.0 min on 16 vCPUs (AMD EPYC)."]}}